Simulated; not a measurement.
{"material": "amorphous Sn₆₉Zn₁₂Ga₁₀Al₉ oxide", "family": "amorphous oxide semiconductors", "design": {"base": "Sn", "second": "Zn", "second_percent": 12, "third": "Ga", "third_percent": 10, "fourth": "Al", "fourth_percent": 9}, "nominal_atomic_percent": {"Al": 3.23, "Ga": 3.59, "O": 64.09, "Sn": 24.78, "Zn": 4.31}, "method": "One cell of this glass, which learned potentials quenched from the melt and DFT then relaxed. One cell's values scatter about the glass's. Springs kept the hot anions from pairing. So fast a quench leaves more disorder than a real glass has, and the composition may really crystallise or unmix. VASP then calculated the cells in r²SCAN+rVV10 at one k-point, without spin. A cell counts as relaxed if no force is over 0.15 eV/Å. A learned potential proposes how the ions follow a strain or a field, and directions in which it slides are pinned. That can leave one cell's modulus a fifth too high. The moduli are Voigt's averages, an upper bound. Neighbours are counted within 1.32 times the cation's usual distance to its three nearest anions, and their means are over the cations. The mean bond length averages each kind of bond's median. The formation energy is from the elements' crystals and molecules, whose runs had their own cutoff and k-meshes, with no correction. The electrons' responses are plain r²SCAN's. ε∞ is from our DFT code, by perturbation theory on a 3×3×3 mesh, with the cells as VASP had relaxed them. The ions' part of κ is VASP's, with Born charges from a finite field at one k-point. The spectrum is VASP's, of independent electrons on a 3×3×3 mesh, with the empty bands raised by HSE06's shift. Tauc's line is fitted where α is 30,000 to 200,000 per cm, and no gap is given where it ends well below the cells' lowest transitions. The index is at 633 nm, from our DFT code's ε∞, with that spectrum's dispersion.", "check_against_measurements": {"summary": "Against measurements on dense films and bulk glasses of oxides and oxynitrides, this method's mean error, and its root-mean-square error in a change, were: density 1% low and 5% (45 cases); Young's modulus 18% low and 21% (29 cases); index 1% high and 3% (34 cases); dielectric constant κ 3% low and 37% (76 cases); Tauc gap 13% low and 23% (31 cases, and 1 with no value). Over amorphous materials of all sorts, they were 1% high and 2% for 50 bond lengths, and 1% high and 13% for 53 coordination numbers. No formation energy or thermal conductivity was compared. Those cases had ε∞ from VASP's finite field at one k-point, so the index and κ with our DFT code's ε∞ haven't been compared with measurements.", "properties": {"density": {"bar": "met", "least_change_taken_as_resolved": "12%"}, "Young's modulus": {"bar": "missed, with an error in a change of 21% (23% among films), against a bar of 11% and 64% for predicting no change", "least_change_taken_as_resolved": "26%"}, "refractive index": {"bar": "missed, with an error in a change of 4.1% among films, against a bar of 3.5% and 19% for predicting no change", "least_change_taken_as_resolved": "7%"}, "dielectric constant κ": {"bar": "missed, with an error in a change of 37% (45% among films), against a bar of 15% and 90% for predicting no change", "least_change_taken_as_resolved": "57%"}, "mean bond length": {"bar": "missed, with an error in a change of 2.7% among films, against a bar of 2% and 22% for predicting no change", "least_change_taken_as_resolved": "4%"}, "mean coordination number": {"bar": "missed, with an error in a change of 13% (15% among films), against a bar of 10% and 69% for predicting no change", "least_change_taken_as_resolved": "17%"}}}, "atoms_in_the_cell": {"Al": 3, "Ga": 3, "O": 63, "Sn": 25, "Zn": 4}, "density_g_per_cm3": 6.192, "youngs_modulus_gpa": 135.587, "mean_coordination": 5.657, "mean_bond_length_angstrom": 2.052, "formation_energy_ev_per_atom": -1.842, "static_dielectric_constant": 13.478, "refractive_index": 2.093, "bulk_modulus_gpa": 115.472, "shear_modulus_gpa": 51.977, "electronic_dielectric_constant": 4.165, "hse06_gap_between_levels_at_gamma_ev": 2.095, "failures": [], "structure_from_the_learned_potential": {"cubic_cell_side_angstrom": 10.672, "positions_angstrom": {"Al": [[8.378, 5.035, 9.326], [5.762, 10.037, 6.156], [0.506, 0.942, 6.521]], "Ga": [[8.341, 10.241, 5.064], [3.856, 2.785, 1.095], [6.702, 2.899, 0.46]], "O": [[0.561, 4.935, 0.47], [10.484, 1.95, 7.951], [8.316, 8.916, 0.803], [9.663, 0.283, 1.867], [3.508, 9.265, 1.265], [7.871, 1.8, 10.013], [2.177, 3.275, 9.045], [3.293, 5.511, 5.832], [9.381, 0.54, 6.277], [8.45, 5.516, 7.627], [1.851, 2.294, 6.192], [9.451, 7.036, 2.836], [9.146, 10.367, 9.426], [1.203, 10.634, 7.862], [2.258, 8.297, 6.622], [7.946, 2.822, 7.3], [3.538, 8.919, 9.444], [9.858, 9.2, 4.546], [4.285, 2.827, 5.233], [9.444, 4.407, 2.361], [0.954, 4.889, 7.244], [0.01, 7.901, 0.574], [5.212, 8.473, 4.89], [3.365, 5.499, 8.427], [2.843, 1.196, 0.899], [5.124, 1.991, 0.018], [1.427, 6.922, 9.326], [5.867, 6.533, 7.444], [7.535, 8.212, 8.685], [4.286, 5.454, 3.192], [6.021, 9.951, 10.391], [7.667, 9.559, 3.378], [0.362, 6.919, 5.383], [6.462, 0.646, 7.488], [6.884, 4.275, 9.772], [8.032, 6.578, 4.988], [4.936, 8.978, 7.414], [6.565, 0.676, 5.007], [9.905, 7.837, 7.813], [0.96, 9.348, 2.653], [4.563, 2.39, 2.763], [5.65, 7.609, 2.31], [2.531, 3.946, 1.404], [3.347, 0.815, 8.939], [2.963, 6.617, 0.804], [2.656, 7.741, 3.898], [7.372, 9.079, 6.167], [4.066, 0.226, 6.118], [1.188, 10.185, 10.54], [1.409, 1.88, 3.178], [9.78, 3.905, 5.354], [6.286, 4.373, 1.789], [4.342, 4.492, 10.622], [8.622, 6.433, 10.365], [0.432, 2.068, 0.524], [5.57, 6.681, 10.169], [0.937, 5.059, 3.442], [4.905, 3.47, 7.609], [4.076, 0.035, 3.444], [6.817, 3.701, 4.965], [9.732, 4.028, 9.269], [7.079, 1.478, 1.787], [1.449, 0.015, 5.21]], "Sn": [[7.849, 7.25, 6.897], [9.796, 3.856, 7.307], [4.235, 0.124, 10.618], [8.04, 0.236, 0.547], [6.16, 2.391, 6.353], [5.302, 5.052, 8.815], [3.083, 9.948, 7.612], [9.494, 9.05, 2.53], [4.176, 8.743, 3.122], [4.94, 5.967, 1.311], [9.84, 6.047, 1.176], [2.322, 5.056, 10.186], [0.977, 6.875, 7.369], [5.415, 3.913, 3.671], [8.41, 1.063, 8.119], [9.286, 8.352, 9.705], [9.782, 5.555, 4.314], [5.629, 8.37, 9.184], [2.866, 3.917, 7.057], [2.044, 8.298, 0.114], [1.053, 0.477, 1.696], [1.347, 1.438, 9.412], [0.699, 3.552, 2.07], [1.131, 8.754, 4.72], [2.995, 1.34, 4.666]], "Zn": [[6.911, 7.801, 3.915], [4.378, 7.108, 6.183], [2.562, 5.733, 4.07], [5.916, 0.876, 3.177]]}}, "structure_relaxed_by_dft": {"cubic_cell_side_angstrom": 10.668, "positions_angstrom": {"Al": [[8.383, 5.026, 9.323], [5.759, 10.029, 6.155], [0.506, 0.941, 6.512]], "Ga": [[8.334, 10.251, 5.056], [3.857, 2.787, 1.103], [6.704, 2.899, 0.462]], "O": [[0.564, 4.941, 0.47], [10.483, 1.946, 7.951], [8.306, 8.904, 0.801], [9.66, 0.28, 1.848], [3.517, 9.253, 1.264], [7.883, 1.805, 10.01], [2.181, 3.272, 9.044], [3.306, 5.491, 5.817], [9.381, 0.55, 6.27], [8.466, 5.521, 7.627], [1.844, 2.29, 6.186], [9.441, 7.04, 2.834], [9.151, 10.358, 9.415], [1.205, 10.626, 7.852], [2.242, 8.296, 6.615], [7.944, 2.828, 7.295], [3.537, 8.902, 9.44], [9.851, 9.202, 4.544], [4.273, 2.824, 5.243], [9.422, 4.403, 2.354], [0.958, 4.888, 7.235], [0.014, 7.899, 0.574], [5.207, 8.47, 4.891], [3.365, 5.51, 8.423], [2.846, 1.187, 0.923], [5.124, 1.983, 0.018], [1.42, 6.931, 9.317], [5.876, 6.509, 7.423], [7.528, 8.208, 8.686], [4.278, 5.463, 3.187], [6.027, 9.958, 10.393], [7.652, 9.57, 3.365], [0.351, 6.913, 5.377], [6.46, 0.643, 7.497], [6.886, 4.27, 9.759], [8.028, 6.572, 4.983], [4.94, 8.972, 7.415], [6.56, 0.684, 5.016], [9.896, 7.838, 7.804], [0.96, 9.34, 2.65], [4.574, 2.396, 2.777], [5.659, 7.606, 2.309], [2.524, 3.948, 1.415], [3.344, 0.801, 8.943], [2.966, 6.616, 0.8], [2.651, 7.735, 3.897], [7.371, 9.073, 6.158], [4.058, 0.217, 6.115], [1.187, 10.18, 10.532], [1.407, 1.88, 3.183], [9.777, 3.9, 5.345], [6.292, 4.379, 1.796], [4.341, 4.489, 10.618], [8.623, 6.426, 10.357], [0.429, 2.069, 0.525], [5.57, 6.684, 10.164], [0.924, 5.066, 3.429], [4.896, 3.466, 7.622], [4.071, 0.031, 3.441], [6.793, 3.74, 5.002], [9.741, 4.018, 9.27], [7.084, 1.474, 1.789], [1.449, 0.011, 5.204]], "Sn": [[7.843, 7.246, 6.895], [9.8, 3.853, 7.304], [4.233, 0.129, 10.624], [8.03, 0.228, 0.541], [6.148, 2.393, 6.365], [5.301, 5.056, 8.812], [3.081, 9.932, 7.611], [9.485, 9.052, 2.529], [4.175, 8.734, 3.125], [4.941, 5.969, 1.308], [9.839, 6.05, 1.177], [2.322, 5.055, 10.182], [0.97, 6.876, 7.363], [5.41, 3.929, 3.682], [8.409, 1.068, 8.117], [9.283, 8.348, 9.697], [9.767, 5.553, 4.309], [5.625, 8.377, 9.19], [2.862, 3.913, 7.056], [2.046, 8.293, 0.113], [1.051, 0.476, 1.697], [1.342, 1.436, 9.406], [0.689, 3.549, 2.064], [1.126, 8.747, 4.718], [2.994, 1.333, 4.662]], "Zn": [[6.911, 7.798, 3.91], [4.398, 7.08, 6.163], [2.548, 5.735, 4.065], [5.922, 0.867, 3.175]]}}, "run_times": ["r²SCAN response to a field in our DFT code, 4 runs (98 to 103 atoms): 27 to 33 s each on one H100."]}